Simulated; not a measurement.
{"formula": "LaNi5H7", "space_group": "P6_3mc", "property": "electric field gradients and quadrupole couplings", "method": {"name": "r²SCAN", "program": "our DFT code", "known_error": "In our tests on 74 crystals, none a known magnet or with a U, 83 quadrupole couplings lay typically 10% from the measured ones, but small ones can be far off, and in four salts with nearly degenerate d orbitals Fe's Mössbauer splittings were mostly 1.6 to 3 times too large."}, "notes": ["The gradients are for atoms at rest. Vzz is the tensor's principal value of largest size. A coupling is the size of eQVzz/h, for the isotope's tabulated quadrupole moment Q (Stone, IAEA, INDC(NDS)-0833, 2021). A site's number counts its element's sites in the structure's order.", "The gradients are those of the magnetic state, whose order, uneven filling of the orbitals or slight distortion can give a site a gradient or an asymmetry that the structure's symmetry forbids. Where it makes a site's atoms differ, the largest is given. An NQR line leaves out the hyperfine field of that order, which would split it.", "Our tests had no ²H."], "caution": "Some of these results are doubtful; see the notes after them.", "values": {"sites": {"La": {"Vzz_1e21_V_per_m2": 1.52, "asymmetry": 0.0, "Vzz_axis": "along c", "isotope": "139La", "quadrupole_coupling_size_MHz": 7.58, "highest_NQR_line_MHz": 1.62}, "Ni1": {"Vzz_1e21_V_per_m2": 1.88, "asymmetry": 0.0, "isotope": "61Ni", "quadrupole_coupling_size_MHz": 7.37, "highest_NQR_line_MHz": 3.69}, "Ni2": {"Vzz_1e21_V_per_m2": 1.77, "asymmetry": 0.0, "isotope": "61Ni", "quadrupole_coupling_size_MHz": 6.92, "highest_NQR_line_MHz": 3.46}, "Ni3": {"Vzz_1e21_V_per_m2": 1.51, "asymmetry": 0.35, "isotope": "61Ni", "quadrupole_coupling_size_MHz": 5.92, "highest_NQR_line_MHz": 3.02}, "H1": {"Vzz_1e21_V_per_m2": 0.23, "asymmetry": 0.0, "isotope": "2H", "quadrupole_coupling_size_MHz": 0.016, "highest_NQR_line_MHz": 0.012}, "H2": {"Vzz_1e21_V_per_m2": -0.53, "asymmetry": 0.85, "isotope": "2H", "quadrupole_coupling_size_MHz": 0.037, "highest_NQR_line_MHz": 0.035}, "H3": {"Vzz_1e21_V_per_m2": -0.67, "asymmetry": 0.82, "isotope": "2H", "quadrupole_coupling_size_MHz": 0.046, "highest_NQR_line_MHz": 0.044}}}, "structure": {"cell": {"a": 5.32, "c": 8.65}, "sites": [["La", "2a", 0, 0, 0], ["Ni", "2b", "1/3", "2/3", 0.011], ["Ni", "2b", "1/3", "2/3", 0.534], ["Ni", "6c", 0.5003, 0.4997, 0.2653], ["H", "2b", "1/3", "2/3", 0.195], ["H", "6c", 0.1512, 0.8488, 0.7461], ["H", "6c", 0.4937, 0.5063, 0.4566]], "relaxed_in": "r²SCAN", "starting_structure": "a calculated one from the Materials Project"}, "ground_state": {"method": "r²SCAN", "program": "our DFT code", "energy_above_hull_meV_per_atom": 80, "magnetic_order": "antiferromagnetic", "kind_of_order_is_decided_in_this_method": false}, "notes_on_the_results": {"notes": ["The gradient at Ni1, Ni2 and Ni3 is less sure than the known error says. In our repeats of gradients over 0.3 × 10²¹ V/m² that passed our other checks, our DFT code's and VASP's sizes differed by over a quarter at 17 of 48 sites of Ni and 12 of 44 of Ir, against 4% of all others.", "At Ni1, Ni2, Ni3, H1, H2 and H3, a coarser mesh of k-points may change the gradient by up to a quarter, or by 0.04 × 10²¹ V/m² where it is small.", "Where the asymmetry is near 1, Vzz's sign and axis say little.", "The remaining notes are on the crystal's structure and ground state.", "The magnetic order is undecided, since the lowest states are too close to rank with confidence. DFT often gives a metal weak moments that the real one lacks, so this one's may not be real."]}, "run_times": {"this_property": ["Our DFT code, r²SCAN single point with electric field gradients, 2 runs (26 atoms, spin-polarised): 59 s (320 k-points) and 1.9 min (600 k-points) on 16 vCPUs (AMD EPYC)."]}}